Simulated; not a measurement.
{"formula": "Ta2GaSb3", "space_group": "P-4m2", "property": "orbital make-up of the electronic states", "method": {"name": "r²SCAN, with Löwdin's projections of the states", "program": "our DFT code", "known_error": "In our tests on 61 crystals, our DFT code and VASP agreed within 0.05 eV on a centre and 1 point on a share nine times in ten, but another choice of orbitals often changes a share by 10 to 60% of itself, and typically moves a centre by 0.1 eV, or by 0.3 for an early metal's d and 0.7 for a metal's p."}, "notes": ["Our DFT code projects the states on free atoms' orbitals, made orthogonal by Löwdin's method, and our own script averages over energy, so counts and shares are approximate.", "A shell's centre is the mean energy of the middle 80% of its filled states, over all its element's atoms, and its marks are the means around their 10% and 90% points. Its count includes its share of the bonds, so a formally empty shell has one too.", "Energies are from the Fermi level, and states are counted down to −17 eV. A shell may have gaps between its marks, so its centre is a mean and needn't be a level. Weight in a distant band can pull a mark far out, and the centre too.", "Densities of states are of both spins, and are converged to about 5%, except beside narrow peaks and in dips. Those at the Fermi level are averaged over about 0.1 eV, so beside a steep edge they take in its tail.", "The rest of the states lies in shells that aren't named, such as most elements' outer s, or in no orbital, as between the atoms. Most metals' empty p shells aren't projected on, so their neighbours' counts and shares take in part of that weight.", "These states are calculated without spin–orbit coupling, which would split Sb 5p and Ta 5d."], "structure": {"cell": {"a": 3.84, "c": 8.289}, "sites": [["Ta", "2g", 0, 0.5, 0.2553], ["Ga", "1a", 0, 0, 0], ["Sb", "1b", 0.5, 0.5, 0], ["Sb", "2g", 0, 0.5, 0.6122]], "relaxed_in": "r²SCAN", "starting_structure": "a calculated one from the Alexandria database"}, "values": {"filled_shells": {"Ta 5d": {"electrons_per_atom": 4.3, "centre_eV": -2.72, "lower_mark_eV": -7.1, "upper_mark_eV": -0.7}, "Ga 4s": {"electrons_per_atom": 1.1, "centre_eV": -7.33, "lower_mark_eV": -12.1, "upper_mark_eV": -2.9}, "Ga 4p": {"electrons_per_atom": 2.3, "centre_eV": null, "lower_mark_eV": null, "upper_mark_eV": -1.4}, "Sb 5s": {"electrons_per_atom": 1.5, "centre_eV": -10.22, "lower_mark_eV": -12.4, "upper_mark_eV": -5.7}, "Sb 5p": {"electrons_per_atom": 3.3, "centre_eV": -4.03, "lower_mark_eV": -7.8, "upper_mark_eV": -1.8}}, "states_at_the_fermi_level_per_eV_per_atom": 0.3, "mean_states_per_eV_per_atom_in_ranges_from_the_fermi_level": {"−1.5 to 0 eV": 0.33, "−0.3 to 0 eV": 0.27, "0 to 0.3 eV": 0.26, "0 to 1.5 eV": 0.48}, "shares_at_the_fermi_level_percent": {"Ta 5d": 68, "Sb 5p": 19, "Ga 4p": 5, "Sb 5s": 2, "Ga 4s": 1, "the rest": 4}, "states_at_the_fermi_level_per_eV_per_atom_of_its_element": {"Ta 5d": 0.61, "Ga 4s": 0.021, "Ga 4p": 0.088, "Sb 5s": 0.012, "Sb 5p": 0.11}}, "ground_state": {"method": "r²SCAN", "program": "our DFT code", "energy_above_hull_meV_per_atom": 91, "magnetic_order": "none"}, "notes_on_the_results": {"notes": ["Part of Ga 4p lies far down, among the s bands, which pull its lower mark down to −11.6 eV, and can pull its centre too, which comes out at −4.68 eV, so neither is given as a value.", "Within 1.5 eV of the Fermi level the density of states, per eV and atom and averaged over about 0.1 eV, is highest (1.31) at the upper end of that range. Within 1.5 eV of the Fermi level it is lowest (0.17) at +0.40 eV."]}, "run_times": {"this_property": ["Our DFT code, r²SCAN single point with density of states (6 atoms, 405 k-points, 2,312-point k-mesh for the density of states): 70 s on 4 vCPUs (Intel Xeon)."]}}